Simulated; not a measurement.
{"formula": "Ba2Cu2ThS5", "space_group": "C2/m", "property": "large polarons", "method": {"name": "r²SCAN, by Fröhlich's model and Feynman's solution of it, from the band masses, the Born charges and the vibrations at Γ", "program": "dft", "known_error": "In our tests on six simple semiconductors and halides, the electrons' coupling lay within 20% of the value that follows from measurements in five (listed by Devreese, arXiv:cond-mat/0004497) and was half of it in CuCl (whose measured phonon we took from memory), and holes, edges of d or f bands and compounds of Pb, Bi or Po weren't tested."}, "notes": ["Spin–orbit coupling is left out. Where an edge is made of the levels of Th, other than s levels, it can change that carrier's mass severalfold, and the other values change with the mass.", "Masses are in electron masses, at the polar phonons' energy from each band edge, and α is the Fröhlich coupling. The model leaves out short-range forces, which can trap a carrier whatever its α.", "Here k is in the reciprocal vectors of the cell that is given.", "The remaining notes are on the crystal's structure and ground state.", "r²SCAN puts Cu's and Ag's filled d levels too high, so such a compound's gap is typically 0.6 to 1.1 eV too narrow, and can close."], "caution": "Some of these results are doubtful; see the notes after them.", "values": {"electron_frohlich_coupling": 1.59, "electron_polaron_binding_meV": 45, "electron_polaron_mass_m_e": 0.84, "hole_frohlich_coupling": 2.13, "hole_polaron_binding_meV": 60, "hole_polaron_mass_m_e": 1.7, "mean_longitudinal_polar_phonon_meV": 28}, "structure": {"cell": {"a": 13.657, "b": 4.128, "c": 9.44, "beta": 115.47}, "sites": [["Ba", "4i", 0.1759, 0, 0.6901], ["Cu", "4i", 0.4471, 0, 0.7014], ["Th", "2a", 0, 0, 0], ["S", "2d", 0, 0.5, 0.5], ["S", "4i", 0.1453, 0, 0.3127], ["S", "4i", 0.3867, 0, 0.0694]], "relaxed_in": "r²SCAN", "starting_structure": "a measured one from the Crystallography Open Database"}, "ground_state": {"method": "r²SCAN", "program": "dft", "energy_above_hull_meV_per_atom": 0, "magnetic_order": "none"}, "notes_on_the_results": {"notes": ["ε∞ is 6.28 and ε₀ is 13.9, and 1/ε∞ − 1/ε₀, as a mean over directions, is 0.0874. The longitudinal polar modes that screen most lie between 12 and 36 meV.", "Electrons, at the zone-boundary point k = (1, 0, 0): the conductivity mass is 0.61, and α uses ⟨√m⟩² = 0.63. Summed over the polar modes, α is 1.59, and with a mean phonon of 28 meV the length √(ħ/2mω) is 14.7 Å. The polaron is bound by 44.9 meV, and its mass is 0.84.", "Holes, at Γ: the conductivity mass is 1.0, and α uses ⟨√m⟩² = 1.1. Summed over the polar modes, α is 2.13, and with a mean phonon of 27 meV the length √(ħ/2mω) is 11.2 Å. The polaron is bound by 59.9 meV, and its mass is 1.7. With the band's anisotropy, the coupling adds to the polaron's mass, to first order, as α = 2.67 would in a round band. By direction and band, the masses run from about 0.34 to 3.8 or more, so one mass stands for them only roughly. Another valley at the zone-boundary point k = (1, 0, 0), 0.14 eV further from the gap, is left out.", "Each band within 0.12 eV of an edge is calculated out to 0.4 Å⁻¹ from it, and interpolated smoothly between the calculated directions. The conductivity mass is from the carriers' mean squared speed in those bands, by Boltzmann's weights. Their kT is set to two fifths of the phonons' energy, so that a parabolic band's current would be carried at that energy.", "For the coupling and the range of masses, a band is taken as a parabola in each direction, which understates α and the polaron's mass where it flattens further out. Where it doesn't reach the phonons' energy, the parabola is fitted where it comes nearest to that, and is rough. In the coupling, a split-off band counts by its Boltzmann factor at 300 K, or is left out if it's over 0.04 eV away and flat in some direction. A polaron's mass is the conductivity mass times the factor that Feynman's whole solution gives for the ellipsoid that best fits its band.", "With so narrow a calculated gap, ε∞ and a light band's mass can be far off, and the polarons' values with them."]}, "run_times": {"this_property": ["r²SCAN DFPT Γ-point phonons, permittivity and Born charges with their ground state (10 atoms, 108 k-points, further k-points of its own for the field's response): 62 s on 16 vCPUs (AMD EPYC).", "r²SCAN single point with band energies, 2 runs (10 atoms, 48 k-points, bands at 105 k-points): 8 to 9 s each on 16 vCPUs (AMD EPYC).", "r²SCAN single point with band energies, 2 runs (10 atoms, 48 k-points, bands at 5 k-points): 10 s each on 4 vCPUs (AMD EPYC).", "Together these used 22 vCPU-minutes."]}}